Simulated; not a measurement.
{"subject": "A step of wet etching: the Ta–O bond of TaO(OH)₂–OTaO(OH)₂, attacked in water by water, with 3 further water molecules", "context": "The cluster is a free molecule that stands for one site of Ta₂O₅, with no lattice to hold it. A metal starts with at most four neighbours here, fewer than it has in many solids, and so may react far more easily than its film. Its levels include its uptake of water, which is taken to be fast, so they aren't like for like with a nonmetal's. It can take up only the case's own few waters, which it shares with any second metal, so it may still have too few. The etchant is met in rinses and every aqueous bath. Clusters and etchants are crossed systematically, so this needn't be a workable etch, and one step's rate isn't a film's etch rate.", "cluster_smiles": "[O]=[Ta]([OH])([OH])[O:2][Ta:1](=[O])([OH])[OH]", "etchant_smiles": "[OH2:3]", "numbered_atoms": "1 is the centre, 2 leaves it, and 3 or an atom like it attacks. Protons on N, O, S and halogens are free to move, so the names are of the starting forms.", "total_charge": 0, "method": {"search": "A learned potential (OrbMol-v2), with a correction for the solvent that we fitted to DFT, searched at random for the complexes, intermediates and saddles, with protons passing directly or by way of the other molecules. It kept only paths on which the named etchant breaks the named bond, though a water may bind the centre too, and which leave the cluster's other bonds whole. So an attack by another of the molecules, on another bond or on a capping group may be faster. It also left out structures with a further bridge to a metal, which can be much lower. Most of that search ran on a quicker network that we taught to copy the potential, which then refined the lowest. A second search tried more of the waters on each metal, and other ways of sharing them and their protons, at the minima and saddles of the likelier paths, and a third did so again at those that then seemed to decide the barrier. DFT converged those that seemed clearly lower, and ωB97M-V chose among them. B3LYP-D4 binds each of a metal's ligands about 10 kJ/mol more weakly than ωB97M-V. That, and its liking for H₃O⁺, were then allowed for in choosing those forms, the paths and the side wells. All structures are closed shells, so no path by way of radicals, or of the solid's own electrons and holes, was searched.", "structures_and_vibrations": "B3LYP-D4 in PySCF, in a C-PCM continuum of water with SMD's radii (but at least 2 Å for metals), then converged the lowest candidates, followed each saddle downhill to both its ends by relaxations in short steps, and gave the vibrations, by differences of its forces. Its basis is def2-SVP on H to F, and def2-TZVP on heavier atoms without the main groups' f functions, with diffuse functions on N, chalcogens and halogens. Every structure, vibration and energy here is from DFT or beyond. ", "energies": "Final energies are single points by PySCF, in the def2-TZVPD basis with density fitting, in SMD's continuum of water at 25 °C, with SMD18's radii for Br and I and at least 2 Å for each metal. Elements past Kr have def2's scalar-relativistic core potentials, and there is no other relativity, no spin–orbit coupling and no counterpoise correction. The second continuum is C-PCM, with 1.2 times the van der Waals radii (1.32 Å for H, and at least 2.4 Å for metals) and no surface tensions. The values in a vacuum are on the same structures. There most ions with two or more negative charges don't bind their last electrons, which only the basis holds in. CCSD(T) is a composite estimate of its basis limit in a vacuum, with ωB97M-V's solvation energy added: Hartree–Fock in quadruple zeta, MP2's correlation extrapolated from triple and quadruple zeta (both by PySCF), and Psi4's DLPNO-CCSD(T) less its local MP2 in triple zeta, with its normal cut-offs, but for a tight one on pairs and looser ones on triples. The bases are jun-cc-pV(n+d)Z for H, B to F and Al to Cl, cc-pwCVnZ for the d block, and aug-cc-pwCVnZ less its highest diffuse shell for the heavier p block, with core potentials from Cu on. The d block's outer cores and the heavier p block's d shells are correlated, and other cores are frozen. On 14 small reactions of ours, the local approximation was 0.014 eV (0.6% of their mean size) from canonical CCSD(T) on average, and at most 0.04 eV (3%), and bound every complex a little too weakly.", "charges_and_bond_orders": "Charges, Wiberg's bond orders (both in intrinsic atomic orbitals) and frontier levels are ωB97M-V's in SMD. Atoms are numbered by their lines in that point's own structure, and angles are in degrees.", "free_energies": "A free energy adds to each method's energy the zero-point and thermal terms of a rigid rotor and harmonic oscillator, with Grimme's free-rotor entropy for soft modes, at 1 mol/L. Each state is the lowest arrangement that was found for it, with no symmetry number or entropy of conformers, so values are for one bond. Changes of conformer and of hydrogen bonds, the moves of protons away from an intermediate's centre or within the reactants' and products' complexes, and a metal's uptake of water are all taken to be fast.", "barriers_and_rates": "The barrier is the largest rise in free energy along the path, from the separate reactants, their complex, or any intermediate that is reached before that rise's top. B3LYP-D4, with estimated thermal terms, judges which minima off the path are so reached. But where such a minimum seemed deep enough to raise the barrier, and its way in lay within about 30 kJ/mol of that top, ωB97M-V at 25 °C settles it for all methods. Every method's barrier is along the path that is lowest by ωB97M-V, which needn't be its own lowest. Rates are Eyring's, with no tunnelling or recrossing. The continuum is that of pure water at 25 °C at every temperature, which is a rough stand-in for a hot or concentrated bath, and its own entropy is counted in the energy. Bringing molecules together costs a gas's entropy here, so a barrier from the separate reactants probably grows too fast with temperature, by roughly 15 kJ/mol in 100 K, and these rates give no reliable activation energy."}, "known_errors": "These calculations missed their check against measurements, in every method. On 31 measured rates of molecules in water, ωB97M-V's barriers are 13 kJ/mol (17%) off on average, which is over a hundredfold in rate. It orders 49 of 53 clearly different pairs of molecules' rates rightly, but its differences are about as far off as the measured ones are large. Against 19 etch rates of Si, Ge and their compounds, each taken as one site's barrier, it's 27 kJ/mol (30%) off, and orders only 16 of 21 clear pairs rightly, so it doesn't predict selectivities. Its 22 activation energies are 30 kJ/mol (51%) too low on average. No molecule tested an oxidation, fluoride's attack on Si, or any bond of Si or Ge but Si–O, and nothing tested HfO₂, ZrO₂, a low-k film or any III–V compound but AlN. For metals, ωB97M-V's barriers are 15 kJ/mol (29%) too low on average for eight exchanges on dissolved Al and Ga. Against nine etch rates of metals' oxides they are 44 (54%) too low, and order only 8 of 14 clear pairs rightly. In our own tests, three new searches in place of the one, with an earlier and less thorough way of following them up, moved 102 barriers by 4 kJ/mol (6%) on average, 13 of them by over 10, and by at most 26. Converging and vibrating the structures again in a triple-zeta basis on every atom moved 21 smaller cases' barriers by 1.2 kJ/mol (1.4%) on average, and by at most 4. The forces leave out the grid's response. Adding it, on a finer grid, moved 34 structures' free energies by 0.3 kJ/mol on average (0.4% of a typical barrier), and by at most 3.", "separate_reactants": {"about": "The zero of every level is the cluster alone at 1 mol/L, and the etchant together with its waters at 13.8 mol/L, which is pure water's 55.3 shared among such clusters, each in the continuum. Its metal has taken up no more water there, so the other levels include any that it then binds.", "cluster": {"centre": "Ta6", "centre's_charge": 2.02, "centre's_neighbours": [{"atoms": "Ta6–O5", "group": "O(Ta), which leaves", "length_ang": 1.925, "bond_order": 0.86, "charge": -0.82, "hydrogen_bonds_accepted": 0}, {"atoms": "Ta6–O7", "group": "O", "length_ang": 1.758, "bond_order": 1.72, "charge": -0.82, "hydrogen_bonds_accepted": 0, "angle_from_the_leaving_atom": 108}, {"atoms": "Ta6–O8", "group": "OH", "length_ang": 1.923, "bond_order": 0.92, "charge": -0.82, "hydrogen_bonds_accepted": 0, "angle_from_the_leaving_atom": 110}, {"atoms": "Ta6–O9", "group": "OH", "length_ang": 1.923, "bond_order": 0.91, "charge": -0.82, "hydrogen_bonds_accepted": 0, "angle_from_the_leaving_atom": 110}], "highest_filled_eV": -11.182, "lowest_empty_eV": 0.544}, "etchant_with_its_waters": {"molecules": "4 H₂O", "highest_filled_eV": -11.552}}, "mechanism": "hydrolysis, in which the metal's uptake of water isn't counted as a step of its own", "lowest_path_found": [{"point": "the reactants' complex", "molecules": "Ta₂H₁₂O₁₁", "free_energy_at_25_C_kJ_per_mol": {"ωB97M-V": -94.5, "PBE0-D3(BJ)": -68.5, "r²SCAN-D4": -94.5, "LC-ωPBE-D3(BJ)": -96.6, "ωB97M-V in C-PCM": -144.1}, "energy_without_thermal_terms_by_ωB97M-V_kJ_per_mol": -155.8, "centre": "Ta6", "centre's_charge": 1.99, "centre's_neighbours": [{"atoms": "Ta6–O5", "group": "O(Ta), which leaves", "length_ang": 1.943, "bond_order": 0.84, "charge": -0.81, "hydrogen_bonds_accepted": 0}, {"atoms": "Ta6–O7", "group": "OH", "length_ang": 1.955, "bond_order": 0.86, "charge": -0.83, "hydrogen_bonds_accepted": 0, "angle_from_the_leaving_atom": 96}, {"atoms": "Ta6–O8", "group": "OH", "length_ang": 1.931, "bond_order": 0.92, "charge": -0.8, "hydrogen_bonds_accepted": 0, "angle_from_the_leaving_atom": 96}, {"atoms": "Ta6–O9", "group": "OH", "length_ang": 1.964, "bond_order": 0.84, "charge": -0.84, "hydrogen_bonds_accepted": 0, "angle_from_the_leaving_atom": 165}, {"atoms": "Ta6–O11", "group": "OH₂", "length_ang": 2.266, "bond_order": 0.31, "charge": -0.73, "hydrogen_bonds_accepted": 0, "angle_from_the_leaving_atom": 83}, {"atoms": "Ta6–O13", "group": "OH", "length_ang": 2.038, "bond_order": 0.65, "charge": -0.83, "hydrogen_bonds_accepted": 1, "angle_from_the_leaving_atom": 83}]}, {"point": "saddle 1", "what": "Between the two ends of its descents, Ta6–O5 breaks and H23 moves from O9 to O12.", "unstable_mode_per_cm": "59i", "that_mode_mostly_changes": ["O5–Ta6"], "free_energy_at_25_C_kJ_per_mol": {"ωB97M-V": -38.3, "PBE0-D3(BJ)": -16.5, "r²SCAN-D4": -39.9, "LC-ωPBE-D3(BJ)": -40.5, "ωB97M-V in C-PCM": -75.4}, "energy_without_thermal_terms_by_ωB97M-V_kJ_per_mol": -98.4, "centre": "Ta6", "centre's_charge": 1.92, "centre's_neighbours": [{"atoms": "Ta6–O5", "group": "OH(Ta), which leaves", "length_ang": 2.776, "bond_order": 0.09, "charge": -0.81, "hydrogen_bonds_accepted": 0}, {"atoms": "Ta6–O7", "group": "O", "length_ang": 1.769, "bond_order": 1.69, "charge": -0.82, "hydrogen_bonds_accepted": 0, "angle_from_the_leaving_atom": 174}, {"atoms": "Ta6–O8", "group": "OH", "length_ang": 1.968, "bond_order": 0.83, "charge": -0.85, "hydrogen_bonds_accepted": 0, "angle_from_the_leaving_atom": 78}, {"atoms": "Ta6–O9", "group": "OH", "length_ang": 2.051, "bond_order": 0.59, "charge": -0.85, "hydrogen_bonds_accepted": 1, "angle_from_the_leaving_atom": 81}, {"atoms": "Ta6–O11", "group": "OH", "length_ang": 2.005, "bond_order": 0.71, "charge": -0.88, "hydrogen_bonds_accepted": 1, "angle_from_the_leaving_atom": 67}, {"atoms": "Ta6–O13", "group": "OH", "length_ang": 2.06, "bond_order": 0.58, "charge": -0.84, "hydrogen_bonds_accepted": 1, "angle_from_the_leaving_atom": 79}], "other_changing_bonds": [{"atoms": "O9–H23", "length_ang": 1.5, "bond_order": 0.2}, {"atoms": "O12–H23", "length_ang": 1.035, "bond_order": 0.63}]}, {"point": "the products' complex", "molecules": "TaH₈O₆⁺ + TaH₄O₅⁻", "free_energy_at_25_C_kJ_per_mol": {"ωB97M-V": -49.5, "PBE0-D3(BJ)": -33.8, "r²SCAN-D4": -53.1, "LC-ωPBE-D3(BJ)": -52.1, "ωB97M-V in C-PCM": -86.3}, "energy_without_thermal_terms_by_ωB97M-V_kJ_per_mol": -105.6, "centre": "Ta6", "centre's_charge": 1.98, "centre's_neighbours": [{"atoms": "Ta6–O5", "group": "OH(Ta), which leaves", "length_ang": 6.323, "bond_order": 0, "charge": -0.84, "hydrogen_bonds_accepted": 0}, {"atoms": "Ta6–O7", "group": "OH", "length_ang": 1.932, "bond_order": 0.91, "charge": -0.81, "hydrogen_bonds_accepted": 0}, {"atoms": "Ta6–O8", "group": "OH", "length_ang": 1.881, "bond_order": 1.07, "charge": -0.76, "hydrogen_bonds_accepted": 0}, {"atoms": "Ta6–O9", "group": "OH", "length_ang": 1.932, "bond_order": 0.91, "charge": -0.8, "hydrogen_bonds_accepted": 0}, {"atoms": "Ta6–O10", "group": "OH₂", "length_ang": 2.212, "bond_order": 0.36, "charge": -0.72, "hydrogen_bonds_accepted": 0}, {"atoms": "Ta6–O11", "group": "OH", "length_ang": 1.939, "bond_order": 0.89, "charge": -0.81, "hydrogen_bonds_accepted": 0}, {"atoms": "Ta6–O13", "group": "OH₂", "length_ang": 2.239, "bond_order": 0.33, "charge": -0.72, "hydrogen_bonds_accepted": 0}]}], "barrier": {"at_25_C_kJ_per_mol": {"ωB97M-V": 56.1, "PBE0-D3(BJ)": 52.1, "r²SCAN-D4": 54.6, "LC-ωPBE-D3(BJ)": 56.1, "ωB97M-V in C-PCM": 68.7}, "range_over_the_methods_kJ_per_mol": 16.6, "that_range_as_percent_of_ωB97M-V's_barrier": 30, "by_ωB97M-V_it_runs": "from the reactants' complex to saddle 1", "its_parts_by_ωB97M-V_kJ_per_mol": {"energy_in_a_vacuum": 98.4, "the_continuum": -41.0, "zero_point_energy": -2.6, "thermal_enthalpy": -2.5, "minus_T_times_entropy": 3.7}, "the_same_rise_by_the_structures'_B3LYP-D4_kJ_per_mol": 54.2}, "rates": [{"celsius": 25, "barrier_by_ωB97M-V_kJ_per_mol": 56.1, "log10_of_the_rate_per_second_in_pure_water": {"ωB97M-V": 3.0, "PBE0-D3(BJ)": 3.7, "r²SCAN-D4": 3.2, "LC-ωPBE-D3(BJ)": 3.0, "ωB97M-V in C-PCM": 0.8}}, {"celsius": 80, "barrier_by_ωB97M-V_kJ_per_mol": 57.0, "log10_of_the_rate_per_second_in_pure_water": {"ωB97M-V": 4.4, "PBE0-D3(BJ)": 5.0, "r²SCAN-D4": 4.7, "LC-ωPBE-D3(BJ)": 4.4, "ωB97M-V in C-PCM": 2.6}}, {"celsius": 160, "barrier_by_ωB97M-V_kJ_per_mol": 58.6, "log10_of_the_rate_per_second_in_pure_water": {"ωB97M-V": 5.9, "PBE0-D3(BJ)": 6.4, "r²SCAN-D4": 6.1, "LC-ωPBE-D3(BJ)": 5.9, "ωB97M-V in C-PCM": 4.4}}], "net_reaction": {"about": "That bond's reaction with the neutral reagent, between separate molecules in the continuum with no explicit water, each at 1 mol/L but for water, which is pure. Against eight measured equilibria, ωB97M-V's net reactions are 28 kJ/mol (109%) too favourable for the four in which HF replaces a borate's OH, and 6 (47%) off on average for the rest.", "smiles": "O + [O]=[Ta]([OH])([OH])[O][Ta](=[O])([OH])[OH] >> [O]=[Ta]([OH])([OH])[OH] + [O]=[Ta]([OH])([OH])[OH]", "free_energy_at_25_C_kJ_per_mol": {"ωB97M-V": 5.1, "PBE0-D3(BJ)": 6.6, "r²SCAN-D4": 5.2, "LC-ωPBE-D3(BJ)": 6.6, "CCSD(T)": 13.6, "ωB97M-V in C-PCM": 5.5}, "energy_without_thermal_terms_by_ωB97M-V_kJ_per_mol": 28.0}, "starts_in_the_search": 12509, "series": ["MO(OH)₂–OMO(OH)₂, in which what changes is the element M", "TaO(OH)₂–OTaO(OH)₂ with each etchant"], "structures_ang": {"the separate cluster": ["O -0.142 1.440 -2.378", "Ta -0.532 1.682 -0.681", "O -2.404 2.093 -0.513", "O 0.510 3.146 0.005", "O -0.118 0.062 0.274", "Ta 0.558 -1.716 0.570", "O 1.246 -2.305 -0.937", "O -0.866 -2.887 1.118", "O 1.922 -1.690 1.924", "H -3.028 2.115 -1.255", "H 1.171 3.635 -0.509", "H -1.169 -3.655 0.610", "H 2.852 -1.922 1.772"], "the reactants' complex": ["O -1.971 0.357 -2.672", "Ta -1.786 -0.061 -0.795", "O -1.489 -0.629 1.373", "O -3.615 0.456 -0.292", "O 0.138 -0.354 -0.858", "Ta 1.941 -0.279 -0.137", "O 2.670 0.888 -1.526", "O 2.556 -1.926 -0.936", "O 3.510 -0.012 1.014", "O -2.311 -1.933 -0.976", "O 1.219 1.714 0.665", "O -1.237 1.763 -0.077", "O 1.040 -1.009 1.539", "H -0.502 -0.824 1.549", "H -3.908 1.247 0.181", "H 2.016 -2.456 -1.542", "H 3.586 -0.101 1.974", "H -2.441 -2.594 -0.282", "H -1.233 0.310 -3.297", "H 0.233 1.830 0.430", "H 1.279 1.787 1.631", "H 2.687 1.855 -1.499", "H -1.857 2.304 0.432", "H 1.468 -0.945 2.405", "H -1.994 -1.390 1.697"], "saddle 1": ["O 1.090 2.222 -1.970", "Ta 1.444 1.084 -0.464", "O 1.342 -0.092 1.376", "O 3.112 0.366 -1.091", "O 0.455 -0.493 -1.066", "Ta -1.838 -1.725 -0.101", "O -3.225 -2.675 0.452", "O -2.167 -1.684 -2.041", "O -2.444 0.227 0.066", "O 2.248 2.378 0.714", "O -0.312 -3.005 -0.332", "O -0.495 1.832 0.277", "O -0.879 -1.257 1.661", "H 1.610 0.317 2.213", "H 3.980 0.739 -0.875", "H 0.703 -1.418 -0.863", "H -3.096 0.519 -0.588", "H 2.469 2.425 1.654", "H -1.581 -1.168 -2.616", "H 0.022 -3.477 0.444", "H 0.341 2.831 -2.062", "H -0.495 2.196 1.176", "H -1.316 1.207 0.195", "H 0.440 -0.588 1.539", "H -1.409 -0.761 2.302"], "the products' complex": ["O 2.180 0.305 -0.503", "Ta 1.325 0.927 -1.948", "O -0.301 1.987 -1.351", "O -0.040 -0.549 -2.123", "O 2.243 2.637 -2.252", "Ta -1.176 -0.641 1.938", "O -1.143 0.296 3.628", "O -1.304 0.840 0.784", "O -3.035 -1.166 1.941", "O -0.836 -1.707 0.029", "O -0.547 -2.322 2.671", "O 2.163 0.256 -3.623", "O 1.018 -0.230 1.756", "H -0.145 2.931 -1.197", "H -0.738 -0.504 -2.793", "H -0.934 1.292 -0.034", "H -3.728 -0.639 1.517", "H -0.426 -2.585 0.050", "H -0.535 -1.242 -0.827", "H 1.983 3.273 -2.935", "H 0.161 -2.926 2.411", "H -1.177 1.262 3.697", "H 1.928 -0.637 -3.916", "H 1.456 -0.010 0.867", "H 1.608 -0.849 2.213"]}, "run_times": ["search by a learned potential (OrbMol-v2) plus a model of solvation (25 atoms): 754 s on 32 vCPUs (AMD EPYC).", "convergence of saddles, with the descents to their ends, by B3LYP-D4 in C-PCM water, in PySCF, 2 runs (25 atoms): 968 to 998 s each on 16 vCPUs (AMD EPYC, Intel Xeon).", "relaxation of the lowest candidates by B3LYP-D4 in C-PCM water, in PySCF, 3 runs (25 atoms): 348 to 734 s each on 16 vCPUs (AMD EPYC, Intel Xeon).", "search by a learned potential (OrbMol-v2) plus a model of solvation, 5 runs (12 to 25 atoms): 147 to 857 s each on 16 vCPUs (AMD EPYC).", "vibrations by B3LYP-D4 in C-PCM water, in PySCF, 3 runs (25 atoms): 607 to 757 s each on 32 vCPUs (AMD EPYC).", "def2-TZVPD single points in PySCF, in four functionals in SMD water, and in ωB97M-V also in C-PCM and a vacuum, 5 runs (25 atoms): 640 to 840 s each on 8 vCPUs (AMD EPYC, Intel Xeon).", "relaxation of the lowest candidates by B3LYP-D4 in C-PCM water, in PySCF (13 atoms): 449 s on 8 vCPUs (AMD EPYC).", "vibrations by B3LYP-D4 in C-PCM water, in PySCF (13 atoms): 232 s on 16 vCPUs (AMD EPYC).", "relaxation of the lowest candidates by B3LYP-D4 in C-PCM water, in PySCF, 3 runs (3 to 12 atoms): 17 to 133 s each on 4 vCPUs (AMD EPYC).", "vibrations by B3LYP-D4 in C-PCM water, in PySCF, 3 runs (3 to 12 atoms): 7 to 235 s each on 4 vCPUs (AMD EPYC, Intel Xeon).", "search by a learned potential (OrbMol-v2) plus a model of solvation, 2 runs (3 to 8 atoms): 10 to 170 s each on 4 vCPUs (AMD EPYC).", "def2-TZVPD single points in PySCF, in four functionals in SMD water, and in ωB97M-V also in C-PCM and a vacuum, 4 runs (3 to 13 atoms): 18 to 359 s each on 4 vCPUs (AMD EPYC)."]}